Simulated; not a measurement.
{"formula": "HgZnTe2", "space_group": "Pmn2_1", "property": "Pockels effect", "method": {"name": "r²SCAN perturbation theory for χ⁽²⁾, the Raman tensors and the Born charges, and r²SCAN+rVV10 finite displacements for the vibrations at Γ, in a clamped cell at 0 K and at low optical frequency", "program": "The DFT code, with our own scripts for combining those by Veithen, Gonze and Ghosez's formula", "known_error": "The error of these figures isn't known, since our tests against measurement counted no such run."}, "notes": ["If spin–orbit coupling, which this response leaves out, makes the real gap narrower than r²SCAN's is without it, the electrons' response is probably larger, and if it closes or inverts the gap these values don't hold.", "The remaining notes are on the crystal's structure and ground state.", "The ground state's two gaps alone don't show whether spin–orbit coupling has inverted the bands.", "With spin–orbit coupling a gap in r²SCAN+rVV10 is usually too narrow, unless the bands are inverted, so it needn't be nearer the real one than the gap without."], "caution": "Some of these results are doubtful; see the notes after them.", "structure": {"cell": {"a": 4.429, "b": 7.731, "c": 7.295}, "sites": [["Hg", "2a", 0, 0.0959, 0], ["Zn", "2a", 0, 0.421, 0.4995], ["Te", "2a", 0, 0.0993, 0.6144], ["Te", "2a", 0, 0.4362, 0.1357]], "relaxed_in": "r²SCAN+rVV10", "starting_structure": "a calculated one from the Alexandria database"}, "values": {"largest_r_pm_per_V": null, "largest_n3r_pm_per_V": null, "largest_n3r_over_the_permittivity_along_the_field_pm_per_V": null}, "ground_state": {"method": "r²SCAN+rVV10", "program": "dft", "energy_above_hull_meV_per_atom": 18, "magnetic_order": "none"}, "notes_on_the_results": {"notes": ["This run failed a check, so its figures are only in these notes, as calculated, and aren't given as values. In r²SCAN+rVV10 the least direct gap is only 0.48 eV, under our limit of 0.7 eV, below which a response of third order depends strongly on the gap, and may not be converged.", "The electrons' response keeps r²SCAN's own gap, which is about 0.5 eV on its k-mesh, though a mesh can miss the band edges. The cell is clamped, as above its acoustic resonances, so the part that a piezoelectric strain adds is left out.", "r in pm/V, with its electrons' and its ions' parts in brackets, and x, y and z along a, b and c: r₃₃ = +10.7 (+8.09, +2.63), r₅₁ = −4.68 (−3.13, −1.56), r₁₃ = −4.48 (−2.95, −1.53), r₂₃ = −3.48 (−2.61, −0.88), r₄₂ = −3.13 (−2.75, −0.38), and symmetry gives the rest.", "The largest coefficient for any polarisation of the light and direction of the field is 10.7 pm/V, for light polarised along c and a field along c. The clamped permittivity along that field is 14.4.", "Of that coefficient, taken as positive, the electrons give +8.09 pm/V and the ions +2.63. The ions' largest part comes from the vibration at 44 cm⁻¹ (+1.81 pm/V, with its kinetic energy 42% on Te, 33% on Hg and 25% on Zn).", "The electrons' refractive index n at low frequency is 3.180 for light polarised along a, 3.170 along b and 3.087 along c. A field E changes the refractive index n by −n³rE/2.", "The product n³r reaches 315 pm/V, for about the same light and field as r.", "The ratio of n³r to the clamped permittivity along the field reaches 21.9 pm/V, for about the same light and field as r.", "The remaining notes are on the crystal's structure and ground state.", "Another structure of this formula, one built by analogy in space group I-42d, lies 16 meV per atom below the crystal.", "In r²SCAN+rVV10, a gap as narrow as this crystal's is often half the real one, or less."]}, "run_times": {"this_property": ["r²SCAN DFPT Raman tensors and χ⁽²⁾ with their ground state (8 atoms, 60 k-points, 1,152-point k-mesh for the density and further k-points of its own for the field's response): 20 min on 16 vCPUs (Intel Xeon).", "r²SCAN+rVV10 finite-difference Γ-point phonons with their ground state (8 atoms, 160 k-points): 2.4 min on 16 vCPUs (Intel Xeon).", "r²SCAN DFPT permittivity and Born charges with their ground state (8 atoms, 160 k-points, further k-points of its own for the field's response): 64 s on 16 vCPUs (Intel Xeon).", "Together these used 6.2 vCPU-hours."]}}